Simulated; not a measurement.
{"formula": "ZrZn2", "space_group": "Fd-3m", "property": "the elastic constants, and the bulk, shear and Young's moduli, in a hybrid", "method": {"name": "small strains in a hybrid, starting from the crystal as relaxed in PBE0", "program": "dft", "run_in": "PBE0", "in_general": "The crystal is strained slightly along each independent direction, in the hybrid that relaxed it and its own magnetic order. Each cell's atoms are relaxed on a coarse k-mesh, and r²SCAN's change of stress on a fine one corrects for that, except in a magnetic or correlated insulator, or where a strain nearly closes r²SCAN's gap. The moduli are Hill's means at 0 K. The DFT code relaxes the crystal and each strained cell's atoms, and gives the stresses. Our own scripts combine them and fit the constants.", "caveats": ["The DFT code strained the relaxed crystal in PBE0. Its largest moment is 0.65 μB. Its stresses are corrected for a coarse k-mesh by runs of r²SCAN.", "Those differ slightly, which adds to the error of any difference between the runs, and can by itself fail a check."]}, "caution": "Some of these results are doubtful; see the notes after them.", "values": {"bulk_modulus_in_GPa": 108, "shear_modulus_in_GPa": 75, "Young's_modulus_in_GPa": 182}, "structure": {"origin_choice": 2, "cell": {"a": 7.394}, "sites": [["Zr", "8a", 0.125, 0.125, 0.125], ["Zn", "16d", 0.5, 0.5, 0.5]], "relaxed_in": "PBE0", "starting_structure": "a measured one from the Crystallography Open Database"}, "notes_on_the_results": {"notes": ["The DFT code strained the relaxed crystal in PBE0. Its largest moment is 0.65 μB. Its stresses are corrected for a coarse k-mesh by runs of r²SCAN. r²SCAN has next to no gap there, so that correction is rough. With unscreened exchange a metal's shear constants may be further off. HSE06 is poor for d metals. In a magnetic alloy or element, PBE0 has several states of the d orbitals, and one of lower symmetry may lie below this one. In our tests in HSE06 one did in four of eight such metals, by 0.04 to 0.21 eV per atom.", "Elastic constants in GPa (atoms relaxed under strains of about 2%): C₁₁ = 200, C₁₂ = 62.1, C₄₄ = 78.8.", "A polycrystal, by Hill's mean: bulk modulus 108 GPa, shear modulus 74.8 GPa, Young's modulus 182 GPa, Poisson's ratio 0.22.", "With 216 k-points on the coarse mesh in place of 125, the bulk and shear moduli are 108 and 76.0 GPa, and single strains' stiffnesses move by up to 2%.", "Held at the hybrid's lattice and not its own, and with its atoms relaxed, r²SCAN gives a bulk modulus of 106 GPa and a shear modulus of 69.7 GPa."], "on_the_method": {"caveats": ["With 216 k-points on the coarse mesh in place of 125, the bulk and shear moduli are 108 and 76.0 GPa, and single strains' stiffnesses move by up to 2%.", "r²SCAN has next to no gap there, so that correction is rough. With unscreened exchange a metal's shear constants may be further off. HSE06 is poor for d metals. In a magnetic alloy or element, PBE0 has several states of the d orbitals, and one of lower symmetry may lie below this one. In our tests in HSE06 one did in four of eight such metals, by 0.04 to 0.21 eV per atom."]}}, "run_times": {"this_calculation": ["r²SCAN relaxation in a fixed cell for the elastic constants, 3 runs (6 atoms, 13×13×13 k-mesh, spin-polarised): from 20 s (1 step) to 95 s (3 steps) on 16 vCPUs (Intel Xeon), summing to 3.4 min.", "PBE0 relaxation in a fixed cell for the elastic constants, 3 runs (6 atoms, 5×5×5 k-mesh, spin-polarised): from 44 s (1 step) to 2.7 min (4 steps) on 16 vCPUs, summing to 5.0 min.", "r²SCAN single point for the elastic constants, 5 runs (6 atoms, spin-polarised): from 4 s (5×5×5 k-mesh) to 8 s (6×6×6 k-mesh) on 4 vCPUs (AMD EPYC), summing to 32 s.", "r²SCAN single point for the elastic constants (6 atoms, 13×13×13 k-mesh, spin-polarised): 25 s on 4 vCPUs (AMD EPYC).", "r²SCAN single point for the elastic constants, 2 runs (6 atoms, 13×13×13 k-mesh, spin-polarised): 26 to 27 s each on 16 vCPUs (AMD EPYC).", "PBE0 single point for the elastic constants, 2 runs (6 atoms, 6×6×6 k-mesh, spin-polarised): 2.2 min each on 16 vCPUs (Intel Xeon).", "Together these used 3.7 vCPU-hours."]}}